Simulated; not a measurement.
{"formula": "AgBr", "space_group": "Fm-3m", "property": "the optical frequencies, with the atoms that move in each", "method": {"name": "lattice dynamics at Γ, starting from the crystal as relaxed in PBE", "program": "our DFT code", "run_in": "PBE", "as_run": ["Our DFT code calculated the vibrations at Γ by perturbation theory in PBE, for the relaxed crystal."], "in_general": "The harmonic frequencies at the zone centre of the primitive cell are calculated in the ground state's own method and magnetic order, for a metal or an insulator. They leave out the longitudinal shift, anharmonicity and the rest of the zone, so they can't show that a crystal is stable. Against 15 or more crystals' measurements, r²SCAN's and HSE06's highest frequency was typically 2 or 3% off, more if soft. Our DFT code gives the force constants, or VASP the forces on displaced atoms, from which our own scripts take them. The scripts impose the crystal's symmetry and the acoustic sum rule, and find the modes."}, "notes": ["Our DFT code calculated the vibrations at Γ by perturbation theory in PBE, for the relaxed crystal."], "structure": {"cell": {"a": 5.841}, "sites": [["Ag", "4a", 0, 0, 0], ["Br", "4b", 0.5, 0.5, 0.5]], "relaxed_in": "PBE", "starting_structure": "a measured one from the Crystallography Open Database"}, "values": {"lowest_optical_vibration_at_Γ_in_cm⁻¹": 68, "highest_vibration_at_Γ_without_the_longitudinal_shift_in_cm⁻¹": 68}, "notes_on_the_results": {"notes": ["Optical vibrations at Γ in cm⁻¹: 68 (×3). Its kinetic energy is 57% Br and 43% Ag. In a polar crystal these are the transverse frequencies.", "Each element's frequency in cm⁻¹, if one of its atoms moved in every primitive cell, all in step, with the other atoms held, as a root mean square over sites and directions: Ag 44 and Br 51. The root mean square of all the frequencies at Γ, with the three acoustic ones as zero, is 48 cm⁻¹."]}, "run_times": {"this_calculation": ["Our DFT code, PBE DFPT Γ-point phonons with their ground state (2 atoms, 7×7×7 k-mesh): 3 s on 4 vCPUs (Intel Xeon)."]}}